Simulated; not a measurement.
{"title": "On bare Cr₂O₃(01-12), TiCl₄ converts the oxide: one Cr atom leaves with Cl ligands, and the rest of the reagent stays", "sort": "conversion", "process": "A model of a step in thermal atomic layer etching. Materials and reagents are varied systematically, so this pair needn't be a known or workable etch.", "surface": "bare Cr₂O₃(01-12). The reacting atom is one of the top Cr atoms, chosen for its low coordination. It starts with 5 O as neighbours.", "notation": "Each energy is that of its equation's right side less the left, so it's negative where energy is released. What isn't in square brackets is a gas.", "series": [{"series": "On oxides, TiCl₄ converts the oxide: a metal atom leaves with Cl ligands, and the rest of the reagent stays", "what_changes": "the surface", "here": "bare Cr₂O₃(01-12)"}, {"series": "On bare Cr₂O₃(01-12), a reagent converts the oxide: one Cr atom leaves with Cl ligands, and the rest of the reagent stays", "what_changes": "the reagent", "here": "TiCl₄"}, {"series": "On bare Cr₂O₃(01-12), MCl₄ converts the oxide: one Cr atom leaves with Cl ligands, and the rest of the reagent stays", "what_changes": "the central atom M", "here": "Ti"}], "method": {"slab": "The slab was cut from the crystal, at r²SCAN+rVV10's lattice, as a stoichiometric and nonpolar one whose ending the learned potential PET-MAD chose. Both its sides were relaxed in r²SCAN+rVV10 before its lowest atoms were held. Its ions start in high spin, in an antiferromagnetic order. The searches for lower electronic states keep that order, and no Hubbard U is used. For this record DFT relaxed all but the 40 held atoms of the slab's 150 (Cr₆₀O₉₀), in a periodic cell of 11.22 by 11.79 Å at 86° (1.32 nm²) that is 30 Å high.", "dft": "Plane-wave PAW DFT in our DFT code, with a cutoff of 570 eV (around which the plane waves fade out), the Γ point alone, Gaussian smearing of 0.02 eV and a dipole correction. Each gas is one molecule in a box, at the same cutoff. Structures were converged on r²SCAN+rVV10's own forces, to 0.03 eV/Å unless a doubt says otherwise, by our optimiser, in which a learned potential only chooses the next point. Each energy is then a single point with a search for lower electronic states, magnetic ones included. The values in HSE06-D3(BJ), rev-vdW-DF2, RPBE and ωB97M-V are such single points on r²SCAN+rVV10's structures, and not those methods' own minima or saddles. RPBE has no dispersion term, so can put a state that dispersion binds, as it does a large adsorbed molecule, far too high.", "search": "Each changed surface was searched with the potential PET-MAD-S 1.6, learned from r²SCAN without spin, with D3(BJ) added, in 432 relaxations from random starts, short hot dynamics, ligands placed anew and hops of anions. That potential was shown Ga in place of Cr. The lowest forms were then annealed and ranked again by a second learned potential, for further starts. Only forms in which every ligand is whole and bonded to some metal atom or the new centre, and no other metal atom has moved by over 1.6 Å, were counted. Those counts include a deeper search, from new starts and with more moves of anions, for the surface with 1 Ti in place of its Cr atom, and 1 Cl adsorbed. Molecules' shapes and spins were searched with the learned potential OrbMol-v2. DFT relaxed the lowest one or few of each, and its own lowest is given. A lower form may exist."}, "known_errors": ["This sort of step hasn't been checked against measurements on surfaces.", "A search with twice the effort and another seed led DFT to a form of one of the changed surfaces over 0.1 eV lower in 11 of 46 repeated cases (by up to 1.33 eV). Those repeats were made without any deeper search. On halides, slabs with 1.5 to 2.1 times the atoms changed 12 cases' energies by 0.076 eV on average (2.1% of their mean size), and by at most 0.22. VASP, on the same structures and where it found the same total moments, changed 26 cases' energies by 0.035 eV on average (1.3% of their mean size), and by at most 0.18. A finer k-mesh changed 24 cases' energies by 0.007 eV on average (0.2% of their mean size), and by at most 0.08.", "With two or more ligands on the atom, one search alone can miss a far lower form. ", "Molecules and crystals passed our check of the changes between like cases, against measured or tabulated enthalpies, which include the vibrations that these energies lack. r²SCAN+rVV10's mean errors, with their shares of the enthalpies' mean size, were 0.17 eV (5%) for 19 sublimations of halides, 0.10 eV (9%) for 13 gaseous dimers and adducts, 0.31 eV (33%) for 9 gas reactions that each exchange two to four F for Cl (half of it from InF₃ alone) and 0.33 eV (35%) for 4 reactions that form gaseous acetylacetonates. In the first two groups its values mostly lie above the enthalpies. On r²SCAN+rVV10's structures the four shares were 4, 8, 50 and 52% in HSE06-D3(BJ); 11, 10, 39 and 46% in rev-vdW-DF2; 43, 42, 41 and 53% in RPBE; 4, 5, 35 and 24% in ωB97M-V.", "Energies are electronic ones, extrapolated to no smearing, with no zero-point, thermal or entropy terms and no spin–orbit coupling. They hold for this slab and coverage, and the slab's size wasn't varied for this case.", "These are differences between minima. No barrier was calculated, nor any decomposition of the ligands, and each gas is the one written molecule, though some would condense or form larger ones.", "A conversion counts from the free reagent and the bare surface, so it includes the binding of all that stays. The merely adsorbed reagent may lie far lower, so a negative value doesn't show that the oxide is etched."], "values": [{"quantity": "energy of the conversion", "definition": "[the starting surface] + TiCl₄ → [the surface with 1 Ti in place of its Cr atom, and 1 Cl adsorbed] + CrCl₃", "eV": {"r²SCAN+rVV10": 0.04, "HSE06-D3(BJ)": -0.32, "rev-vdW-DF2": -0.03, "RPBE": 0.04, "ωB97M-V": -0.17}, "agreement": "The 4 methods with dispersion disagree on the sign, and span 0.36 eV. RPBE, without dispersion, has the same sign as r²SCAN+rVV10."}], "states": {"about": "All of these are r²SCAN+rVV10's, unless a key names another method. An atom's number is its place in the cell, and a bonded neighbour is any atom within about 1.3 times the sum of the covalent radii. Atoms' moments are Hirshfeld's. A slab's gap and edges are those of the whole thin slab at its k-points, surface states and underside included, so they aren't the material's own. Where a molecule has no bound empty level, its LUMO is a state of its box. The dipole is the whole cell's, and is positive where its positive end is on top. Numbers differ from state to state. Positions are those of the reacting atom, its ligands and their bonded neighbours, or of the atoms around a vacancy, with the vacuum along +z.", "each": [{"state": "the starting surface", "formula": "Cr₆₀O₉₀", "bonded_neighbours_Å": {"Cr60": "O133 1.88, O130 1.92, O131 1.94, O117 1.98, O127 2.04"}, "bonds_that_tie_it_to_the_surface_Å": {"Cr60": [1.88, 1.92, 1.94, 1.98, 2.04]}, "bader_charges_e": {"Cr60": 1.8}, "moments_muB": {"cell": 0.0, "Cr60": 2.66, "sizes on the other Cr": "2.56 to 2.66"}, "gap_eV": {"r²SCAN+rVV10": 1.7, "HSE06-D3(BJ)": 3.54}, "band_edges_from_the_vacuum_eV": {"r²SCAN+rVV10": {"highest_filled": -5.16, "lowest_empty": -3.45}, "HSE06-D3(BJ)": {"highest_filled": -6.39, "lowest_empty": -2.85}}, "dipole_e_Å": 0.0, "positions_Å": "Cr60 1.31 7.80 14.93; O117 2.99 8.68 14.37; O127 2.21 6.06 14.37; O130 0.54 7.76 13.18; O131 -0.12 6.57 15.38; O133 0.35 9.36 15.38"}, {"state": "TiCl₄", "formula": "TiCl₄", "bonded_neighbours_Å": {"Ti1": "Cl3 2.17, Cl4 2.17, Cl5 2.17, Cl2 2.17"}, "bader_charges_e": {"Ti1": 2.03, "Cl5": -0.51}}, {"state": "the surface with 1 Ti in place of its Cr atom, and 1 Cl adsorbed", "formula": "Cr₅₉TiO₉₀Cl", "other_starts_relaxed_by_dft_lie_higher_by_eV": [0.47, 0.5, 0.56], "bonded_neighbours_Å": {"Ti150": "O132 1.82, O130 1.89, O116 2.04, O126 2.14, O129 2.25, Cl151 2.24"}, "bonds_that_tie_it_to_the_surface_Å": {"Ti150": [1.82, 1.89, 2.04, 2.14, 2.25]}, "ligands'_bonds_to_metal_atoms_Å": ["Cl: Cl151–Ti150 2.24"], "bader_charges_e": {"Ti150": 2.26, "Cl151": -0.6}, "moments_muB": {"cell": -3.0, "Ti150": 0.01, "sizes on the other Cr": "2.56 to 2.66"}, "gap_eV": {"r²SCAN+rVV10": 1.6, "HSE06-D3(BJ)": 3.42}, "band_edges_from_the_vacuum_eV": {"r²SCAN+rVV10": {"highest_filled": -5.6, "lowest_empty": -4.0}, "HSE06-D3(BJ)": {"highest_filled": -6.83, "lowest_empty": -3.41}}, "dipole_e_Å": -0.32, "positions_Å": "O116 2.96 8.65 14.39; O126 2.21 6.08 14.39; O129 0.56 7.76 13.20; O130 -0.11 6.61 15.39; O132 0.39 9.36 15.38; Ti150 1.35 7.81 15.31; Cl151 2.20 7.63 17.37"}, {"state": "CrCl₃", "formula": "CrCl₃", "bonded_neighbours_Å": {"Cr1": "Cl2 2.12, Cl3 2.12, Cl4 2.12"}, "bader_charges_e": {"Cr1": 1.52, "Cl2": -0.51, "Cl3": -0.51, "Cl4": -0.51}, "moments_muB": {"molecule": 3.0, "Cr1": 2.97}, "homo_lumo_gap_eV": {"r²SCAN+rVV10": 1.6, "HSE06-D3(BJ)": 3.29}, "positions_Å": "Cr1 7.63 8.34 7.61; Cl2 9.71 8.26 7.17; Cl3 6.33 7.13 6.43; Cl4 7.06 8.74 9.61"}]}, "run_times": ["r²SCAN+rVV10 relaxation in our DFT code, with the learned potential PET-MAD choosing the steps, 5 runs (150 to 151 atoms): 341 to 1,340 s each on 16 vCPUs (AMD EPYC, Intel Xeon).", "r²SCAN+rVV10 single point in our DFT code, with a search for lower electronic states, 5 runs (150 to 151 atoms): 129 to 293 s each on 16 vCPUs (AMD EPYC, Intel Xeon).", "search for low forms with the learned potential PET-MAD and D3(BJ), 4 runs (151 to 152 atoms): 1,824 to 3,098 s each on 16 vCPUs (AMD EPYC, Intel Xeon).", "search for low forms with the learned potential PET-MAD and D3(BJ) (150 atoms): 2,952 s on 32 vCPUs (AMD EPYC).", "rev-vdW-DF2 single point in our DFT code, with a search for lower electronic states, 2 runs (150 to 151 atoms): 69 to 129 s each on 16 vCPUs (AMD EPYC, Intel Xeon).", "RPBE single point in our DFT code, with a search for lower electronic states, 2 runs (150 to 151 atoms): 64 to 100 s each on 16 vCPUs (AMD EPYC).", "HSE06-D3(BJ) single point in our DFT code, with a search for lower electronic states (150 atoms): 34 s on one H200.", "ωB97M-V single point in our DFT code, with a search for lower electronic states (150 atoms): 69 s on one H200.", "search for a molecule's low forms with the learned potential OrbMol-v2, 2 runs (4 to 5 atoms): 14 to 16 s each on 8 vCPUs (AMD EPYC, Intel Xeon).", "r²SCAN+rVV10 relaxation of a molecule in our DFT code, with the learned potential OrbMol-v2 choosing the steps, 2 runs (4 to 5 atoms): 15 to 467 s each on 16 vCPUs (AMD EPYC, Intel Xeon).", "r²SCAN+rVV10 single point of a molecule in our DFT code, with a search for lower electronic states, 2 runs (4 to 5 atoms): 44 to 334 s each on 8 vCPUs (AMD EPYC, Intel Xeon).", "rev-vdW-DF2 single point of a molecule in our DFT code, with a search for lower electronic states, 2 runs (4 to 5 atoms): 27 to 40 s each on 8 vCPUs (AMD EPYC).", "RPBE single point of a molecule in our DFT code, with a search for lower electronic states, 2 runs (4 to 5 atoms): 11 to 18 s each on 8 vCPUs (AMD EPYC).", "HSE06-D3(BJ) single point of a molecule in our DFT code, with a search for lower electronic states (5 atoms): 10 s on one H100.", "ωB97M-V single point of a molecule in our DFT code, with a search for lower electronic states (5 atoms): 16 s on one H200.", "anneals by molecular dynamics, and relaxations with a learned potential, and not DFT (151 atoms): 193 s on one shared H100.", "HSE06-D3(BJ) single point in our DFT code, with a search for lower electronic states (151 atoms): 1,395 s on 16 vCPUs (Intel Xeon 6975P-C).", "ωB97M-V single point in our DFT code, with a search for lower electronic states (151 atoms): 3,394 s on 16 vCPUs (Intel Xeon).", "HSE06-D3(BJ) single point of a molecule in our DFT code, with a search for lower electronic states (4 atoms): 74 s on 16 vCPUs (Intel Xeon).", "ωB97M-V single point of a molecule in our DFT code, with a search for lower electronic states (4 atoms): 161 s on 16 vCPUs (Intel Xeon)."]}